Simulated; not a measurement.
{"formula": "C20H20Br4O8", "space_group": "P-1", "property": "orbital make-up of the electronic states", "method": {"name": "r²SCAN+rVV10, with Löwdin's projections of the states", "program": "our DFT code", "known_error": "In our tests on 61 crystals, our DFT code and VASP agreed within 0.05 eV on a centre and 1 point on a share nine times in ten, but another choice of orbitals often changes a share by 10 to 60% of itself, and typically moves a centre by 0.1 eV, or by 0.3 for an early metal's d and 0.7 for a metal's p."}, "notes": ["Our DFT code projects the states on free atoms' orbitals, made orthogonal by Löwdin's method, and our own script averages over energy, so counts and shares are approximate.", "A shell's centre is the mean energy of the middle 80% of its filled states, over all its element's atoms, and its marks are the means around their 10% and 90% points. Its count includes its share of the bonds, so a formally empty shell has one too.", "Energies are from the valence-band top, and states are counted down to −12 eV. A shell may have gaps between its marks, so its centre is a mean and needn't be a level. Weight in a distant band can pull a mark far out, and the centre too.", "The shares of the highest filled and the lowest empty state are means over any states that are degenerate with them. Those within 0.3 eV can differ, since a flatter band nearby can outweigh that state.", "The rest of the states lies in shells that aren't named, such as most elements' outer s, or in no orbital, as between the atoms.", "These states are calculated without spin–orbit coupling, which would split Br 4p."], "caution": "Some of these results are doubtful; see the notes after them.", "values": {"filled_shells": {"C 2p": {"electrons_per_atom": 2.6, "centre_eV": -5.36, "lower_mark_eV": -9.3, "upper_mark_eV": -1.9}, "H 1s": {"electrons_per_atom": 0.7, "centre_eV": -5.67, "lower_mark_eV": -10.0, "upper_mark_eV": -2.4}, "O 2p": {"electrons_per_atom": 4.4, "centre_eV": -4.14, "lower_mark_eV": -8.2, "upper_mark_eV": -1.3}, "Br 4p": {"electrons_per_atom": 5.1, "centre_eV": -1.88, "lower_mark_eV": -4.7, "upper_mark_eV": -1.0}}, "shares_within_0.3_eV_of_the_valence_band_top_percent": {"C 2p": 74, "O 2p": 24, "Br 4p": 1, "H 1s": 1, "the rest": 1}, "shares_within_0.3_eV_of_the_conduction_band_bottom_percent": {"C 2p": 80, "O 2p": 17, "H 1s": 1, "the rest": 2}, "shares_of_the_highest_filled_state_percent": {"C 2p": 78, "O 2p": 20, "the rest": 1}, "shares_of_the_lowest_empty_state_percent": {"C 2p": 81, "O 2p": 16, "H 1s": 1, "the rest": 2}}, "structure": {"cell": {"a": 6.841, "b": 7.637, "c": 11.868, "alpha": 100.77, "beta": 96.62, "gamma": 106.76}, "sites": [["C", "2i", 0.0179, 0.1215, 0.1969], ["C", "2i", 0.0993, 0.2595, 0.5086], ["C", "2i", 0.1055, 0.2261, 0.8871], ["C", "2i", 0.1494, 0.6361, 0.1601], ["C", "2i", 0.1441, 0.0452, 0.8824], ["C", "2i", 0.1681, 0.2725, 0.3935], ["C", "2i", 0.3165, 0.0243, 0.9432], ["C", "2i", 0.3522, 0.8445, 0.9232], ["C", "2i", 0.3702, 0.6914, 0.2185], ["C", "2i", 0.4737, 0.1787, 0.0249], ["H", "2i", 0.0645, 0.7552, 0.4967], ["H", "2i", 0.0433, 0.5562, 0.2076], ["H", "2i", 0.133, 0.5503, 0.0727], ["H", "2i", 0.1376, 0.1506, 0.545], ["H", "2i", 0.1629, 0.4024, 0.3697], ["H", "2i", 0.237, 0.7243, 0.8638], ["H", "2i", 0.3234, 0.2611, 0.3929], ["H", "2i", 0.4151, 0.5675, 0.224], ["H", "2i", 0.476, 0.7822, 0.1766], ["H", "2i", 0.4521, 0.315, 0.0428], ["O", "2i", 0.0195, 0.114, 0.3087], ["O", "2i", 0.0968, 0.8034, 0.1513], ["O", "2i", 0.1311, 0.2483, 0.1644], ["O", "2i", 0.2336, 0.3816, 0.9181], ["Br", "2i", 0.247, 0.4958, 0.6231], ["Br", "2i", 0.4131, 0.8353, 0.3799]], "relaxed_in": "r²SCAN+rVV10", "starting_structure": "a measured one from the Crystallography Open Database"}, "ground_state": {"method": "r²SCAN+rVV10", "program": "our DFT code", "energy_above_hull_meV_per_atom": 264, "magnetic_order": "none"}, "notes_on_the_results": {"notes": ["What a shell has below the lowest energy that is counted, as in the 2s bands of N, O and F, is left out, so its count can be short. That limit may run through a band here, so the marks and centres of H 1s may depend on it.", "The remaining notes are on the crystal's structure and ground state.", "Its volume ends 5% smaller than in the measured structure from which it began. The calculation leaves out thermal and zero-point expansion.", "In our tests on crystals of molecules, so narrow a gap in r²SCAN+rVV10 was typically 25 to 40% narrower than HSE06's, which may itself be too narrow."]}, "run_times": {"this_property": ["Our DFT code, r²SCAN+rVV10 single point with density of states (52 atoms, 48 k-points, 360-point k-mesh for the density of states): 65 s on 16 vCPUs (AMD EPYC)."]}}